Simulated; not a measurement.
{"property": "adsorption energy", "adsorbate": "aniline", "adsorbate_name": "aniline", "adsorbate_formula": "C6H7N", "surface": "bare TiN(100)", "series": ["Adsorption of ammonia and the primary amines, RNH2, on bare TiN(100), changing the group R", "Adsorption of substituted benzenes on bare TiN(100), changing the substituent", "Adsorption of aniline on the bare (100) faces of cubic nitrides and carbides, changing the compound", "Adsorption of aniline on the metals, nitrides and oxides that meet in selective deposition, changing the surface"], "definition": "The energy of the slab with one adsorbate, less those of the relaxed clean slab and the free adsorbate, so that a negative one means binding. It has no zero-point, thermal or spin–orbit term.", "method": "Plane-wave PAW DFT, with a dipole correction and Gaussian smearing of 0.2 eV, extrapolated to none. r²SCAN+rVV10 relaxed the slabs at a cutoff of 570 eV with a shifted 2×2 mesh, and their energies are single points with a Γ-centred 3×3 mesh. rev-vdW-DF2 and vdW-DF2 each relaxed the lowest structure and its references again, with no search of its own (so a looser form may be lower in it) and with the slab scaled to its own lattice, at 510 eV (570 for vdW-DF2). The free adsorbate is in a box, at Γ with 0.01 eV of smearing, relaxed from a conformer that the learned potential OrbMol chose. The DFT code's cutoffs are the middle of a smooth edge, and its single points have its search for lower electronic states. The slab's runs have no spin.", "slab": "The slab was cut from the bulk crystal, with 4 atomic layers. The lowest 2 are held at the bulk's places. Its cell has 52 Ti and 52 N, and one adsorbate on one side, which is 0.86 per nm².", "search": "The learned potential PET-MAD with D3 and another learned potential proposed poses from 240 starts and 62 further moves. DFT took a few steps in 10 trials, and went on to relax 4. The search was for the whole molecule, and didn't look for its reactions, whose products may lie much lower. Starts were put in contact, so a barrier may lie between the gas and a structure here.", "known_errors": "Against 5 measured energies of small molecules on RuO₂, IrO₂ and TiN, r²SCAN+rVV10 failed our check. It missed them by 0.47 eV on average (41% of their mean), mostly binding too strongly. The other methods' errors in the energies were 31% in rev-vdW-DF2, 17% in vdW-DF2 and 36% in RPBE. Against the RPA on its own structures, on Cu, Ru, Mo and TiN, r²SCAN+rVV10 bound molecules more strongly by 0.42 eV on average (44%, in 38 cases), and atoms and radicals by 0.45 eV (12%, in 17). rev-vdW-DF2 did so by 21% and 13%. In 70 random cases, two searches that were at least as thorough as this one differed by over 0.05 eV in five (by up to 1.2 eV, or about 50%), and in a sixth only one of them found a minimum with the molecule whole. So a lower structure is missed in a few per cent or more. In 25 cases, 1.3 to 2 times the area moved the energy by 0.02 eV on average (1%), and 0.19 at most. On ten metallic faces two more held layers moved CO's and O's energies by 0.06 eV on average (2%), and by 0.13 at most. ", "adsorption_energy_eV": {"r²SCAN+rVV10": -1.35, "rev-vdW-DF2": -1.16, "vdW-DF2": -1.0}, "agreement": "The 3 functionals agree on the sign. They span 0.35 eV, or 26% of r²SCAN+rVV10's value.", "log10_of_the_desorption_rate_per_s": {"about": "Only an estimate, which takes the binding energy for the barrier. Its prefactor of 1e16 per second is assumed, and could be off by two or three powers of ten. Each 0.1 eV of error in the energy is about another, and r²SCAN+rVV10 mostly binds too strongly, so the true rate is probably higher, and may lie outside the range. A reaction may come first.", "150 °C": {"r²SCAN+rVV10": 0, "range_over_the_functionals": [0, 4]}, "300 °C": {"r²SCAN+rVV10": 4, "range_over_the_functionals": [4, 7]}}, "in_r²SCAN+rVV10": {"geometry": {"about": "A bond here is a distance within 0.4 Å of the sum of two covalent radii, or 0.3 Å with H.", "binding": "Its N is bonded to 1 Ti of the surface.", "bonds_to_the_surface": {"adsorbate N (which had bonds to 1 C and 2 H) to surface Ti (which had 5 N among its neighbours)": {"ang": [2.37], "bond_index_ICOBI": [0.23]}}, "height_of_its_lowest_N_over_the_outermost_N_and_Ti_ang": 2.36, "its_most_changed_bonds_free_and_adsorbed_ang": {"C–N": [[1.39, 1.41]]}, "angles_free_and_adsorbed_deg": {"at its bonded N": [[112.3, 115.4, 115.4], [110.6, 113.7, 113.9]]}, "largest_move_in_the_slab_but_for_H_ang": {"N": 0.06}, "shortest_distance_to_its_periodic_images_ang": 5.3}, "parts_of_the_energy_eV": {"straining_the_slab": 0.08, "straining_the_adsorbate": 0.04, "between_its_periodic_images_without_the_slab": 0.0, "joining_the_two_in_those_shapes": -1.47}, "rVV10's_term_within_the_whole_eV": -0.57, "bader_charges_e": {"net_on_the_adsorbate's_atoms": -0.05, "at_its_closest_bonds_before_and_after": {"adsorbate N (which had bonds to 1 C and 2 H)": [-1.15, -1.17], "surface Ti (which had 5 N among its neighbours)": [1.84, 1.88]}}, "dipole_of_the_free_adsorbate_debye": 1.7, "work_function_clean_and_covered_eV": [2.78, 2.33], "d_band_centre_of_the_clean_site_from_the_fermi_level_eV": {"Ti": 0.83}, "other_relaxed_structures": [{"binding": "4 of its C are each bonded to 1 Ti of the surface.", "closest_bonds": ["adsorbate C (which had bonds to 2 C and 1 H) to surface Ti (which had 5 N among its neighbours), 2.27 Å", "adsorbate C (which had bonds to 2 C and 1 H) to surface Ti (which had 5 N among its neighbours), 2.30 Å"], "energy_from_the_same_zero_eV": -0.77}], "structure": {"about": "In Å, from the slab's nearest atom, with z along the outward normal.", "cell_ang": [[10.77, 0.0, 0.0], [0.0, 10.77, 0.0], [0.0, 0.0, 27.0]], "adsorbate": ["N 0.00 -0.03 2.37", "C 0.46 -1.30 2.80", "C -0.44 -2.34 2.96", "C 0.03 -3.64 3.15", "C 1.40 -3.90 3.20", "C 2.29 -2.83 3.10", "C 1.83 -1.54 2.90", "H 0.60 0.73 2.64", "H -0.96 0.16 2.62", "H -1.51 -2.15 2.90", "H -0.68 -4.46 3.24", "H 1.76 -4.91 3.34", "H 3.36 -3.02 3.16", "H 2.53 -0.71 2.80"], "nearest_atoms_of_the_slab": ["Ti 0.00 0.00 0.00", "N -2.08 -0.42 0.10", "N 0.42 -2.09 0.03", "N 2.08 0.42 0.09", "Ti -1.65 -2.50 -0.06", "Ti 2.49 -1.67 -0.04", "N -0.42 2.08 0.10", "N -1.24 -4.56 0.09", "N 2.91 -3.74 0.07", "Ti 0.83 -4.15 -0.05", "Ti 1.67 2.49 -0.07", "N 4.56 -1.25 0.10", "Ti -2.49 1.66 -0.07", "N 1.25 -6.22 0.09", "Ti 4.98 -3.32 -0.07", "Ti 4.15 0.82 -0.07", "N -3.73 -2.91 0.09", "Ti 3.32 -5.80 -0.07"]}}, "as_the_other_functionals_relaxed_it": {"rev-vdW-DF2": {"lattice_longer_by_percent": 0.1, "bond_from_its_N_to_Ti_ang": 2.38}, "vdW-DF2": {"lattice_longer_by_percent": 2.5, "bond_from_its_N_to_Ti_ang": 2.44}}, "orbital_levels_from_the_vacuum_eV": {"about": "An empty level within 1.2 eV of the vacuum is left out.", "r²SCAN+rVV10": {"free_adsorbate": {"highest_filled": -5.13}}}, "runs_below": "They are those on the slab with its adsorbate, and any that ran out of memory. The references' had like inputs, and are left out with their warnings. The first steps were stopped after six on purpose, which the DFT code can call a failure.", "run_times": ["relaxations with a learned potential, and not DFT (118 atoms): 35 s on one shared H100.", "search for poses with the learned potential PET-MAD-S 1.6.0 and D3 (118 atoms): 1,238 s on 16 vCPUs (AMD EPYC).", "r²SCAN+rVV10 first steps from several poses in the DFT code, 3 runs (118 atoms): 374 to 1,649 s each on 8 vCPUs (AMD EPYC, Intel Xeon).", "r²SCAN+rVV10 relaxation, 4 runs (118 atoms): 304 to 1,073 s each on 8 vCPUs (AMD EPYC).", "r²SCAN+rVV10 single point, 2 runs (118 atoms): 258 to 579 s each on 16 vCPUs (AMD EPYC).", "run in the DFT code that needed more memory: 362 s on 8 vCPUs (AMD EPYC).", "rev-vdW-DF2 relaxation (118 atoms): 304 s on 8 vCPUs (AMD EPYC).", "rev-vdW-DF2 single point (118 atoms): 59 s on 16 vCPUs (AMD EPYC).", "vdW-DF2 relaxation (118 atoms): 259 s on 8 vCPUs (AMD EPYC).", "vdW-DF2 single point (118 atoms): 67 s on 16 vCPUs (AMD EPYC)."]}